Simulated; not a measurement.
{"material": "amorphous SiO₂/largely crystalline HfO₂ with an oxide layer of Ti", "family": "dipole layers between amorphous silica and largely crystalline hafnia", "design": {"dopant": "Ti", "codopant": null, "share": 50}, "added_cations_1e14_per_cm2": {"Ti": 7.26}, "method": "Learned potentials made this structure. NEP89 quenched the two films, and PET-MAD relaxed them, and then, with every mass set to 25 u, melted the middle of the stack at 5000 K, held it at 3200 K for 4.5 ps, cooled it to 1400 K in 9 ps and then to 100 K, and relaxed it. r²SCAN at 500 eV (PAW, Γ point, dipole correction) then relaxed it for up to 12 steps, towards 0.12 eV/Å. Atoms tagged 0 stayed where the potentials put them, and those tagged 2 moved as one body. The undoped stacks' and crystalline oxides' values were calculated beforehand in the DFT code, with the same PAW files. A threshold shift is the vacuum step of a blank, which is the same stack with a layer of HfO₂, less this stack's.", "check_against_measurements": "This method missed its check: for six elements, differences between mean shifts were 0.32 V off, where 0.25 was allowed and predicting no change gives 0.44. That supports a large change's direction, and not its size. The other quantities are unchecked. Measured with Ti alone, in other stacks: about +0.25 V for 1 nm of its oxide (Maeng et al., Applied Physics Letters 96, 082905, 2010).", "limits": "There is no silicon channel, gate metal or fixed charge, and the layer was put at the interface by hand. The potentials have no explicit long-range electrostatics. PET-MAD's energies favour large dipoles more than r²SCAN's do, so it probably exaggerates differences between layers. The slab's free faces can set its gap. The melt's height is fixed by an assumed volume for each oxide, which the added thickness mostly repeats.", "note": "This is one small glass. Its step scatters from glass to glass by 0.6 to 1.2 V, depending on the layer, so only the mean of many is a prediction. A state's shares are as the DFT code divides it among the atoms, and another division would give other shares.", "zero_of_the_shifts": "The blank only adds HfO₂ to HfO₂, which should shift nothing, yet its vacuum step lies 0.26 ± 0.05 V from that of the stack with no layer, for an unknown cause. So the zero of these shifts is unsure by about that much, and those from the blank were mostly more negative than the measured ones. This layer's mean shift is negative from the blank and positive from the stack with no layer, so the calculation doesn't show which way it moves a threshold.", "threshold_shift_of_all_cells_V": {"mean": -0.029, "standard_error": 0.062, "cells": 127, "mean_from_the_stack_with_no_layer": 0.234}, "r2SCAN": {"vacuum_step_hafnia_less_silica_eV": -2.275, "slab_gap_eV": 3.405, "highest_filled_state_shares": {"Si": 0.01, "O": 0.94, "Hf": 0.01, "Ti": 0.03}, "lowest_empty_state_shares": {"Si": 0.01, "O": 0.2, "Hf": 0.02, "Ti": 0.78}, "threshold_shift_V": 0.582, "largest_force_left_eV_per_angstrom": 0.1, "dopants": {"Ti": {"effective_coordination_number": 4.4, "oxygen_bond_angstrom": 1.877, "share_of_its_oxygens_on_Si": 0.42, "share_of_its_oxygens_on_Hf": 0.45}}, "Si_O_Si_bridges": 42, "oxygens_on_one_Si": 12, "O_O_bonds": 0}, "structure_from_the_learned_potentials": {"cell_angstrom": [10.5, 10.5, 29.0], "elements": "Si O O O O O Si O O O O O Si Si O Si O O O Si O O O Si O Si Si Si O O Si Si O Si Si Si O O O Si Si O Si O O Si O O O O O Si O Si O O O O Si O Si O Si O O O O O O O O O O O O O O O Hf Hf O O O O O Hf Hf Hf Hf O O O O O O O Hf O Hf Hf O Hf O Hf Hf O O O O O Hf O O O O O O Hf O O O Hf O O Hf Hf O Hf O O Hf O Hf Hf O Hf O O O O O O Hf Hf Ti O O O O O O Ti O O Ti Ti O O Ti O O O O Ti Ti O Ti O", "tags": "110111110011111110000100100001110110001000001000001010101010001011100111111222121221212111212211212222212221112112122112121111122212212211122211111111111111111111111111", "positions_angstrom": [[10.077, 2.825, 11.428], [2.744, 7.716, 13.122], [5.498, 1.942, 7.866], [5.372, 8.211, 12.014], [6.442, 3.203, 13.969], [3.688, 8.087, 9.873], [2.621, 6.929, 9.503], [8.07, 4.452, 16.031], [8.62, 5.064, 6.766], [3.021, 6.167, 8.073], [3.519, 0.953, 12.661], [7.282, 4.417, 11.114], [5.013, 8.728, 10.527], [5.535, 5.887, 13.931], [4.347, 5.593, 12.883], [8.268, 6.792, 13.258], [8.954, 6.417, 11.845], [2.45, 4.68, 5.863], [6.457, 4.384, 8.095], [3.416, 8.642, 6.327], [3.221, 0.674, 7.506], [8.345, 5.905, 9.259], [1.993, 8.897, 7.123], [6.089, 3.212, 7.044], [1.123, 7.437, 15.042], [8.752, 9.887, 7.388], [2.376, 6.126, 6.558], [6.188, 8.374, 7.878], [5.011, 3.895, 6.04], [3.644, 1.815, 9.986], [2.86, 6.19, 12.503], [4.37, 1.167, 11.31], [9.232, 0.253, 6.089], [8.603, 5.285, 10.721], [2.291, 8.423, 14.542], [0.744, 7.982, 7.65], [3.233, 3.182, 7.859], [9.786, 8.64, 7.561], [1.146, 7.563, 9.186], [7.53, 5.58, 7.882], [8.826, 3.444, 6.668], [0.48, 1.343, 7.706], [0.002, 1.269, 6.147], [3.533, 9.895, 5.297], [2.61, 6.077, 10.892], [3.462, 3.5, 6.26], [7.404, 2.807, 6.196], [4.726, 8.61, 7.261], [8.807, 0.345, 8.708], [3.287, 2.171, 5.353], [7.669, 8.293, 13.19], [3.953, 1.818, 8.408], [0.877, 2.838, 12.366], [2.821, 0.724, 5.9], [1.762, 5.229, 13.178], [9.991, 2.781, 5.74], [5.714, 2.042, 11.555], [9.069, 2.975, 8.21], [6.107, 8.632, 13.409], [6.768, 6.92, 7.46], [9.789, 1.638, 8.767], [0.836, 6.633, 6.72], [1.399, 3.724, 13.618], [7.237, 9.408, 7.214], [4.872, 10.296, 10.645], [10.372, 1.778, 10.241], [9.878, 4.285, 10.753], [3.229, 7.18, 5.646], [1.272, 0.677, 5.386], [0.051, 5.4, 16.672], [7.015, 5.738, 13.343], [6.212, 8.434, 9.487], [0.763, 5.301, 19.556], [8.756, 5.388, 19.96], [8.764, 1.812, 20.042], [9.88, 5.325, 23.654], [1.822, 5.331, 23.693], [7.39, 3.583, 21.885], [2.223, 1.814, 18.197], [0.674, 0.075, 23.274], [6.878, 9.104, 16.198], [9.917, 3.574, 21.696], [1.824, 8.824, 23.693], [0.829, 10.414, 17.917], [4.624, 5.337, 23.635], [10.034, 0.04, 19.608], [3.255, 8.829, 22.159], [10.161, 3.53, 19.604], [1.81, 5.264, 17.744], [3.536, 8.813, 20.07], [4.626, 1.836, 23.637], [8.775, 8.768, 19.985], [9.916, 7.077, 21.697], [4.665, 7.081, 21.676], [0.788, 1.788, 19.686], [6.011, 1.91, 19.744], [8.508, 5.332, 22.181], [0.914, 7.33, 17.878], [8.507, 1.832, 22.181], [0.675, 7.077, 23.275], [7.393, 7.084, 21.885], [5.915, 0.085, 23.268], [4.624, 8.834, 23.632], [2.221, 8.835, 18.502], [0.676, 3.576, 23.276], [2.136, 0.077, 21.875], [4.664, 3.58, 21.68], [3.517, 7.216, 18.099], [5.952, 10.115, 13.961], [0.802, 8.839, 19.922], [5.917, 3.584, 23.268], [8.725, 3.52, 18.162], [7.082, 1.778, 16.156], [7.064, 5.334, 23.698], [3.519, 1.844, 19.974], [2.139, 3.58, 21.878], [9.88, 8.833, 23.653], [7.412, 8.856, 18.08], [5.444, 7.465, 14.435], [1.826, 1.826, 23.693], [3.248, 3.604, 18.091], [5.917, 7.084, 23.265], [6.113, 5.281, 19.747], [1.94, 1.357, 16.175], [4.891, 6.982, 19.584], [7.482, 5.308, 18.267], [0.777, 3.377, 17.711], [3.256, 1.829, 22.161], [7.067, 1.836, 23.703], [7.389, 0.086, 21.887], [4.733, 3.642, 19.513], [7.064, 8.836, 23.699], [3.255, 5.332, 22.161], [4.84, 0.111, 19.549], [2.136, 7.08, 21.874], [8.507, 8.835, 22.179], [8.652, 7.104, 17.925], [9.809, 1.679, 16.147], [3.593, 5.352, 20.034], [4.663, 0.082, 21.68], [9.884, 1.826, 23.649], [9.915, 0.073, 21.694], [10.084, 7.104, 19.543], [7.407, 1.805, 18.323], [6.112, 0.212, 15.76], [6.032, 0.23, 17.865], [3.05, 5.723, 16.181], [8.557, 0.07, 18.196], [2.671, 2.963, 14.242], [8.726, 2.376, 12.222], [3.437, 8.386, 15.725], [4.362, 6.857, 16.357], [4.456, 1.021, 15.517], [6.136, 3.659, 17.753], [0.376, 0.243, 16.087], [10.15, 7.283, 15.997], [3.356, 0.037, 18.178], [5.397, 5.195, 15.401], [6.532, 3.595, 15.728], [0.151, 3.757, 14.657], [9.928, 9.122, 16.077], [1.765, 9.994, 14.512], [9.112, 6.698, 14.618], [9.88, 3.627, 16.255], [3.015, 1.181, 14.493], [6.009, 8.776, 19.534], [7.019, 3.026, 12.246], [5.989, 6.781, 17.68]]}, "structure_after_r2SCAN": {"cell_angstrom": [10.5, 10.5, 29.0], "elements": "Si O O O O O Si O O O O O Si Si O Si O O O Si O O O Si O Si Si Si O O Si Si O Si Si Si O O O Si Si O Si O O Si O O O O O Si O Si O O O O Si O Si O Si O O O O O O O O O O O O O O O Hf Hf O O O O O Hf Hf Hf Hf O O O O O O O Hf O Hf Hf O Hf O Hf Hf O O O O O Hf O O O O O O Hf O O O Hf O O Hf Hf O Hf O O Hf O Hf Hf O Hf O O O O O O Hf Hf Ti O O O O O O Ti O O Ti Ti O O Ti O O O O Ti Ti O Ti O", "tags": "110111110011111110000100100001110110001000001000001010101010001011100111111222121221212111212211212222212221112112122112121111122212212211122211111111111111111111111111", "positions_angstrom": [[10.069, 2.812, 11.431], [2.651, 7.684, 13.034], [5.498, 1.942, 7.866], [5.296, 8.132, 11.968], [6.278, 3.184, 13.856], [3.64, 8.052, 9.86], [2.58, 6.903, 9.483], [7.888, 4.385, 15.908], [8.62, 5.064, 6.766], [3.021, 6.167, 8.073], [3.503, 0.994, 12.623], [7.273, 4.38, 11.072], [4.962, 8.688, 10.496], [5.415, 5.844, 13.863], [4.236, 5.538, 12.82], [8.153, 6.773, 13.212], [8.872, 6.423, 11.817], [2.45, 4.68, 5.863], [6.457, 4.384, 8.095], [3.416, 8.642, 6.327], [3.221, 0.674, 7.506], [8.361, 5.896, 9.248], [1.993, 8.897, 7.123], [6.089, 3.212, 7.044], [0.978, 7.428, 14.924], [8.752, 9.887, 7.388], [2.376, 6.126, 6.558], [6.188, 8.374, 7.878], [5.011, 3.895, 6.04], [3.631, 1.821, 9.981], [2.763, 6.152, 12.439], [4.361, 1.143, 11.27], [9.232, 0.253, 6.089], [8.592, 5.267, 10.703], [2.156, 8.402, 14.427], [0.744, 7.982, 7.65], [3.233, 3.182, 7.859], [9.786, 8.64, 7.561], [1.117, 7.557, 9.184], [7.53, 5.58, 7.882], [8.826, 3.444, 6.668], [0.48, 1.343, 7.706], [0.002, 1.269, 6.147], [3.533, 9.895, 5.297], [2.536, 6.017, 10.841], [3.462, 3.5, 6.26], [7.404, 2.807, 6.196], [4.726, 8.61, 7.261], [8.807, 0.345, 8.708], [3.287, 2.171, 5.353], [7.559, 8.276, 13.192], [3.953, 1.818, 8.408], [0.887, 2.782, 12.346], [2.821, 0.724, 5.9], [1.659, 5.218, 13.142], [9.991, 2.781, 5.74], [5.759, 1.95, 11.458], [9.069, 2.975, 8.21], [5.984, 8.585, 13.366], [6.768, 6.92, 7.46], [9.789, 1.638, 8.767], [0.836, 6.633, 6.72], [1.342, 3.711, 13.591], [7.237, 9.408, 7.214], [4.798, 10.248, 10.63], [10.346, 1.77, 10.246], [9.879, 4.288, 10.789], [3.229, 7.18, 5.646], [1.272, 0.677, 5.386], [-0.109, 5.349, 16.573], [6.895, 5.724, 13.281], [6.188, 8.421, 9.486], [0.586, 5.254, 19.419], [8.575, 5.337, 19.811], [8.584, 1.764, 19.899], [9.702, 5.271, 23.502], [1.645, 5.277, 23.542], [7.213, 3.529, 21.734], [2.04, 1.756, 18.058], [0.497, 0.021, 23.122], [6.714, 9.055, 16.082], [9.739, 3.52, 21.545], [1.646, 8.77, 23.542], [0.659, 10.385, 17.771], [4.446, 5.283, 23.483], [9.866, -0.008, 19.451], [3.077, 8.775, 22.007], [9.989, 3.478, 19.462], [1.666, 5.194, 17.632], [3.345, 8.766, 19.92], [4.448, 1.782, 23.485], [8.591, 8.712, 19.835], [9.739, 7.023, 21.546], [4.488, 7.027, 21.525], [0.609, 1.732, 19.553], [5.83, 1.855, 19.631], [8.33, 5.278, 22.03], [0.748, 7.276, 17.742], [8.329, 1.778, 22.029], [0.497, 7.023, 23.124], [7.215, 7.03, 21.734], [5.738, 0.031, 23.117], [4.446, 8.78, 23.481], [2.045, 8.794, 18.345], [0.498, 3.522, 23.124], [1.959, 0.023, 21.724], [4.487, 3.526, 21.529], [3.343, 7.172, 17.97], [5.78, 10.083, 13.87], [0.622, 8.792, 19.766], [5.739, 3.53, 23.117], [8.556, 3.464, 18.03], [6.933, 1.728, 16.045], [6.886, 5.28, 23.546], [3.333, 1.793, 19.823], [1.961, 3.526, 21.727], [9.702, 8.779, 23.501], [7.243, 8.803, 17.965], [5.302, 7.419, 14.378], [1.648, 1.772, 23.541], [3.081, 3.542, 17.941], [5.739, 7.03, 23.114], [5.934, 5.231, 19.612], [1.758, 1.306, 16.042], [4.717, 6.931, 19.446], [7.305, 5.259, 18.127], [0.61, 3.324, 17.589], [3.078, 1.775, 22.01], [6.889, 1.782, 23.552], [7.211, 0.032, 21.735], [4.565, 3.584, 19.365], [6.886, 8.782, 23.547], [3.077, 5.278, 22.009], [4.656, 0.059, 19.406], [1.958, 7.026, 21.722], [8.329, 8.781, 22.028], [8.493, 7.051, 17.783], [9.642, 1.643, 16.024], [3.403, 5.299, 19.872], [4.486, 0.028, 21.528], [9.706, 1.772, 23.498], [9.737, 0.019, 21.542], [9.915, 7.049, 19.396], [7.233, 1.758, 18.217], [5.962, 0.167, 15.659], [5.874, 0.18, 17.756], [2.869, 5.695, 16.048], [8.386, 0.022, 18.06], [2.613, 2.983, 14.257], [8.722, 2.375, 12.245], [3.273, 8.369, 15.638], [4.192, 6.819, 16.242], [4.312, 1.008, 15.473], [5.963, 3.591, 17.649], [0.197, 0.214, 15.919], [10.025, 7.254, 15.918], [3.187, -0.013, 18.027], [5.25, 5.151, 15.329], [6.351, 3.522, 15.61], [0.035, 3.722, 14.559], [9.764, 9.086, 15.973], [1.65, 9.968, 14.362], [8.98, 6.628, 14.57], [9.712, 3.607, 16.134], [2.902, 1.169, 14.406], [5.826, 8.724, 19.406], [7.0, 2.984, 12.179], [5.824, 6.744, 17.56]]}, "run_times": ["melt and quench of 2 cells with the learned potential PET-MAD, 64 runs (168 atoms): 2,288 to 5,323 s each on 4 vCPUs (AMD EPYC, Intel Xeon).", "r²SCAN relaxation, 128 runs (168 atoms): 71 to 881 s each on 16 vCPUs (AMD EPYC, Intel Xeon).", "HSE06 single point, 4 runs (168 atoms): 429 to 846 s each on 16 vCPUs (AMD EPYC, Intel Xeon)."]}